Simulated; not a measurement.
{"formula": "ZrRh4In3", "space_group": "I4/mmm", "property": "Bader charges", "method": {"name": "r²SCAN, with Bader's analysis of the density", "program": "our DFT code", "known_error": "In our tests on over 100 crystals, our DFT code's and VASP's mean charges of an element differed by 0.01 e in the median, and by about 0.3 e at most, in perchlorates, where our DFT code's match a calculation with all the electrons."}, "notes": ["Sites are numbered by element in the order of the structure's list, and are given only where an element's atoms differ by 0.05 e or more.", "A Bader charge is not an oxidation state: in a salt it's usually smaller, and in an alloy it also counts how the atoms share the space.", "Our own script averages the atoms' charges, and gives any maximum of the density on a bond between two like atoms of a non-metal or metalloid to those atoms.", "Electrons between the atoms, as in an electride, count as an atom's unless the density has a maximum there."], "structure": {"cell": {"a": 4.383, "c": 13.894}, "sites": [["Zr", "2a", 0, 0, 0], ["Rh", "8g", 0, 0.5, 0.1247], ["In", "2b", 0, 0, 0.5], ["In", "4e", 0, 0, 0.2505]], "relaxed_in": "r²SCAN", "starting_structure": "a calculated one from the Alexandria database"}, "values": {"mean_charges_e": {"Zr": 1.72, "Rh": -0.85, "In": 0.56}, "charges_of_unlike_sites_e": {"In1": 0.46, "In2": 0.61}, "mean_basin_volumes_Å3": {"Zr": 12.6, "Rh": 18.6, "In": 15.4}}, "ground_state": {"method": "r²SCAN", "program": "our DFT code", "energy_above_hull_meV_per_atom": 0, "magnetic_order": "none"}, "run_times": {"this_property": ["Our DFT code, r²SCAN single point with Bader charges (8 atoms, 800 k-points): 21 s on 4 vCPUs (AMD EPYC)."]}}